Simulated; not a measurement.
{"formula": "VPdPt14", "space_group": "P4/mmm", "property": "relaxed structure and formation energy", "method": {"name": "r²SCAN", "program": "dft", "known_error": "On magnetic metals in our tests, it missed measured formation enthalpies by 0.08 eV per atom and volumes by 2% on average. Its competing phases and elements may have used any of our builds. Put on one zero, their energies agreed within 0.13 meV per atom in nine of ten, but about one magnetic run in fifty ended in another state."}, "notes": ["A learned potential took the relaxation's first steps, and DFT finished it. No distortion of lower symmetry was looked for, except any that an order of spins or orbitals brings, so the crystal may be unstable against one.", "The values with spin–orbit coupling rest on a further run, with no atom moved and the spins started along c. All the others leave it out.", "The hull is built from a list of measured and predicted phases of these elements, in the same method. Most of those were relaxed by a learned potential and then loosely by DFT, which in a few left the potential's cell as it was.", "In our tests the cohesive energies of 22 transition metals missed by 0.4 eV per atom on average, and a compound carries its elements' errors in proportion.", "The states at the Fermi level are averaged over about 0.1 eV.", "A label such as Pt1 counts that element's sites, in the structure's order.", "The formation energy is relative to bcc V, fcc Pd (ferromagnetic in r²SCAN, unlike the real metal; the moments lower that metal by about 10 meV per Pd atom) and fcc Pt.", "Our list of phases has no other structure of this formula, so none was compared.", "r²SCAN can give a metal moments that are too large, or that the real one lacks, and can choose the wrong order."], "caution": "Some of these results are doubtful; see the notes after them.", "values": {"formation_energy_eV_per_atom": -0.155, "energy_above_hull_meV_per_atom": 18, "cohesive_energy_eV_per_atom": 5.67, "band_gap_eV": 0.0, "states_at_fermi_level_per_eV_per_atom": 1.37, "unenhanced_sommerfeld_coefficient_mJ_per_K2_per_mol_of_atoms": 3.23, "density_g_per_cm3": 19.83, "volume_Å3_per_atom": 15.12, "magnetic_order": "ferrimagnetic", "kind_of_order_is_decided_in_this_method": false, "net_moment_μB_per_formula_unit": 0.21, "formation_energy_with_spin_orbit_eV_per_atom": -0.149, "band_gap_with_spin_orbit_eV": 0.0, "states_at_fermi_level_with_spin_orbit_per_eV_per_atom": 1.29, "dimensions_of_bonding": 3, "is_polar": false, "nearest_neighbours_Å": {"V–Pt": 2.72, "Pt–Pt": 2.74, "Pd–Pt": 2.76}, "neighbours": {"V": "12 Pt (8 at 2.72 and 4 at 2.77 Å) [cuboctahedron]", "Pd": "12 Pt (8 at 2.76 and 4 at 2.77 Å) [cuboctahedron]", "Pt1, Pt2 and Pt3": "12 Pt at 2.77 to 2.83 Å [cuboctahedron]", "Pt4": "8 Pt at 2.74 Å, 2 V at 2.77 Å and 2 Pd at 2.77 Å [cuboctahedron]", "Pt5": "1 V at 2.72 Å, 10 Pt at 2.74 to 2.83 Å and 1 Pd at 2.76 Å [cuboctahedron]"}, "shortest_distances_of_other_pairs_Å": {"V–Pd": 3.92}, "lowest_mixture_of_other_formulas": [{"formula": "VPt8", "space_group": "I4/mmm", "share_of_atoms": 0.562, "formation_energy_eV_per_atom": -0.294, "structure_is_from": "the Materials Project"}, {"formula": "PdPt3", "space_group": "Cmmm", "share_of_atoms": 0.25, "formation_energy_eV_per_atom": -0.03, "structure_is_from": "Alexandria"}, {"formula": "Pt", "share_of_atoms": 0.188}], "energy_above_that_mixture_meV_per_atom": 18}, "structure": {"cell": {"a": 5.549, "c": 7.857}, "sites": [["V", "1a", 0, 0, 0], ["Pd", "1c", 0.5, 0.5, 0], ["Pt", "1b", 0, 0, 0.5], ["Pt", "1d", 0.5, 0.5, 0.5], ["Pt", "2e", 0, 0.5, 0.5], ["Pt", "2f", 0, 0.5, 0], ["Pt", "8r", 0.2468, 0.2468, 0.244]], "relaxed_in": "r²SCAN", "before_relaxation": {"source": "a calculated one from the Alexandria database", "space_group": "P4/mmm", "cell": {"a": 5.631, "c": 7.789}, "sites": [["V", "1a", 0, 0, 0], ["Pd", "1c", 0.5, 0.5, 0], ["Pt", "1b", 0, 0, 0.5], ["Pt", "1d", 0.5, 0.5, 0.5], ["Pt", "2e", 0, 0.5, 0.5], ["Pt", "2f", 0, 0.5, 0], ["Pt", "8r", 0.2461, 0.2461, 0.2434]]}}, "notes_on_the_results": {"notes": ["Another order lies about as low in the rougher runs, and the net moment is small, so the kind of order isn't decided."]}, "run_times": {"relaxation_and_ground_state": ["The learned potential PET-OMat, first guess at the structure, which DFT may not use (16 atoms): 8 s on 4 vCPUs (AMD EPYC).", "r²SCAN single point, 5 runs (16 atoms): from 13 s (150 k-points, light settings) to 34 s (200 k-points, spin-polarised, light settings) on 4 vCPUs (Intel Xeon), summing to 2.0 min.", "r²SCAN single point, 11 runs (spin-polarised): from 12 s (16 atoms, 256 k-points, light settings) to 4.9 min (64 atoms, 288 k-points) on 16 vCPUs (Intel Xeon), summing to 14 min.", "r²SCAN relaxation (16 atoms, 150 k-points, spin-polarised, 5 steps): 40 s on 16 vCPUs (Intel Xeon).", "r²SCAN single point with band energies (16 atoms, 1,152 k-points, bands at 100 k-points, spin-polarised): 71 s on 16 vCPUs (Intel Xeon).", "r²SCAN single point with density of states (16 atoms, 72 k-points, 576-point k-mesh for the density of states, spin-polarised): 29 s on 16 vCPUs (Intel Xeon).", "r²SCAN+SOC single point with density of states (16 atoms, 72 k-points, 576-point k-mesh for the density of states): 87 s on 16 vCPUs (Intel Xeon).", "Together these used 5.0 vCPU-hours."]}}